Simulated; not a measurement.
{"formula": "ZnCr5S8", "space_group": "I-4m2", "property": "band gap and magnetic moments under pressure", "method": {"name": "r²SCAN, from cells of slightly less and more volume with the shape and atoms relaxed, at 0 K", "program": "dft", "known_error": "In our tests of r²SCAN on nine mostly stiff crystals without moments, the gap's dE/d ln V was on average 1.0 eV from the measured one and its dE/dP 7 meV per GPa, though a soft crystal's error per GPa can be many times that, and those tests say nothing of a magnet's slopes."}, "notes": ["The remaining notes are on the crystal's structure and ground state.", "r²SCAN can choose the wrong magnetic order, or give one to a crystal that really has none."], "caution": "The crystal's structure or ground state is in some doubt; see the notes after the results.", "structure": {"cell": {"a": 7.228, "c": 9.652}, "sites": [["Zn", "2a", 0, 0, 0], ["Cr", "2c", 0, 0.5, 0.25], ["Cr", "8i", 0.2506, 0, 0.3755], ["S", "8i", 0.2195, 0, 0.6263], ["S", "8i", 0.2746, 0, 0.1282]], "relaxed_in": "r²SCAN", "starting_structure": "a calculated one from the Alexandria database"}, "values": {"gap_slope_with_pressure_meV_per_GPa": 18.5, "gap_slope_with_log_volume_eV": -1.69, "least_direct_gap_slope_with_log_volume_eV": -1.55, "log_moment_slope_with_log_volume": 0.32, "hydrostatic_bulk_modulus_GPa": 91.4}, "ground_state": {"method": "r²SCAN", "program": "dft", "energy_above_hull_meV_per_atom": 19, "band_gap_eV": 0.12, "magnetic_order": "ferromagnetic"}, "notes_on_the_results": {"notes": ["With 1% less and more volume (steps of 0.01 in ln V), and the shape and atoms relaxed, in the same magnetic order, the pressure changes by +0.93 and −0.90 GPa, which is a bulk modulus of 91.4 GPa. Each 1% of volume changes a by 0.24% and c by 0.53%.", "The r²SCAN gap changes by +17 meV when squeezed and by −17 meV when stretched, so dE/d ln V is −1.69 eV and dE/dP is 18.5 meV per GPa.", "The least direct gap changes by +16 meV when squeezed and by −15 meV when stretched, so its dE/d ln V is −1.55 eV and its dE/dP is 16.9 meV per GPa.", "The integral of the spin density's size, which is 1.27 μB per atom, changes by −0.32% when squeezed and by +0.32% when stretched, so d ln m/d ln V is 0.32. The net moment doesn't change.", "The remaining notes are on the crystal's structure and ground state.", "The crystal's relaxation began in space group F-43m with 14 atoms in the primitive cell, and didn't keep that symmetry.", "The gap depends on the magnetic order: on the k-points of the final runs in r²SCAN, an order with opposed spins at +6.9 meV per Cr has a gap about 0.5 eV wider than the given order's.", "Calculated moments can open a gap as narrow as this crystal's in one that is really a metal, as r²SCAN's do in TaSe₂, though a real gap may also be wider."]}, "run_times": {"this_property": ["r²SCAN relaxation in a fixed cell, 7 runs (28 atoms, 72 k-points, spin-polarised): from 38 s (1 step) to 94 s (5 steps) on 16 vCPUs (AMD EPYC), summing to 6.8 min.", "r²SCAN single point, 3 runs (14 atoms, 144 k-points, spin-polarised): 33 to 34 s each on 4 vCPUs (AMD EPYC), summing to 1.7 min.", "r²SCAN single point with band energies, 3 runs (14 atoms, 144 k-points, spin-polarised): from 19 s (bands at 62 k-points) to 24 s (bands at 60 k-points) on 16 vCPUs (AMD EPYC), summing to 64 s.", "Together these used 2.2 vCPU-hours."]}}